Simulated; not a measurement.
{"title": "Selective deposition: binding and first reactions of pyrrole on bare W(110)", "notation": "A star marks what is bound to the surface.", "series": [{"series": "Selective deposition: pyrrole on each surface", "what_changes": "the surface"}, {"series": "Selective deposition: each inhibitor on bare W(110)", "what_changes": "the inhibitor"}], "method": {"slab": "The slab was cut from the bulk crystal, with 4 atomic layers. The lowest 2 are held at the bulk's places. For this record DFT relaxed all but the 32 held atoms of the slab's 64 (W₆₄), in a periodic cell of 10.95 by 10.95 Å at 109° (1.13 nm²) that is 25 Å high.", "dft": "Plane-wave PAW DFT, with a cutoff of 510 eV (around which the plane waves fade out), a 3×3 mesh of k-points centred on Γ, Gaussian smearing of 0.2 eV and a dipole correction. Each gas is one molecule in a box, at the same cutoff. Structures were converged on r²SCAN+rVV10's own forces, to 0.03 eV/Å unless a doubt says otherwise, by our optimiser, in which a learned potential only chooses the next point. Each energy is then a single point with a search for lower electronic states, magnetic ones included. The values in optB88-vdW, rev-vdW-DF2 and RPBE are such single points on r²SCAN+rVV10's structures, and not those methods' own minima or saddles. RPBE has no dispersion term, so can put a state that dispersion binds, as it does a large adsorbed molecule, far too high.", "search_for_poses": "Poses of the whole molecule were proposed by the learned potential PET-MAD-S 1.6.0 and another learned potential, from 240 starts and by brief heating. DFT relaxed 6 of the lowest. The bound state is the lowest that stayed whole, of those and of the reactions' own starts, and a lower one may exist.", "search_for_reactions": "The sorts of reaction were chosen by rule, from the molecule's groups and the face's sites. Each was searched with the potential PET-MAD (PET-MAD-S 1.6, learned from r²SCAN without spin), with D3(BJ) added, from many docked starts at a few sites of each kind and from the lowest poses, by climbing from half-made bonds and by driving them. DFT followed the likeliest paths of the likeliest sorts, going by their tops and by how firmly their products are held. A product is its own path's, and a lower one may lie at another site. A saddle has a negative curvature in DFT, and was followed down on both sides. No barrier was searched for between the gas, the bound state and a path's own start. A lower path, or another reaction altogether, may exist.", "warnings": "The optimiser's points go through the program's interface for dynamics, which can warn of a trajectory's energy whenever the search jumps to an unrelated structure. A real change of electronic state at a given structure shows against its single point, and is then listed as a doubt.", "states": "All of these are r²SCAN+rVV10's, unless a key names another method. An atom's number is its place in the cell, and a bonded neighbour is any atom within about 1.3 times the sum of the covalent radii, which at a saddle can be a mere contact. Energies count from the surface before the step, with any arriving gas far away. An imaginary wavenumber is from DFT's curvature along a direction that the optimiser's model gave, so its size is a lower limit. Where a molecule has no bound empty level, its LUMO is a state of its box. A d band's centre is taken from 10 eV below the Fermi level to 5 eV above. The dipole is the whole cell's, and is positive where its positive end is on top. Lists of vibrations hold the other atoms still, and so can give a smaller imaginary one. Positions are those of the molecule and the atoms that hold it, with the vacuum along +z."}, "known_errors": ["This method's transition states missed our check against measurements: r²SCAN+rVV10 put 18 of 19, mostly of small molecules on silicon and metals, lower against the gas than experiments do, and was off by 0.38 eV on average (76% of their mean size, or 3.7 decades in a rate at 250 °C), and rev-vdW-DF2 by 0.30 eV (59%). A second check judged r²SCAN+rVV10's mean errors by pass marks that we fixed beforehand. Its measurements are mostly of small molecules, and its desorptions mostly of weakly bound ones, near 200 K. The 55 free-energy barriers to desorption from metals were 22% off, mostly too high, which passes, but is no better than guessing one value for all (rev-vdW-DF2 was 30% off, mostly too low, and misses). Without Au and Ag r²SCAN+rVV10's error is 32%, which would miss. The 31 on bare oxides and graphite were 18% off, which passes (rev-vdW-DF2 was 29% off, and misses). The 20 prefactors of desorption were 1.5 decades off, mostly too high, which only just passes, but is no better than guessing one value for all. The 16 free-energy barriers to a first reaction on metals were 26% off, mostly too low, which misses (rev-vdW-DF2 was 26% off, mostly too low, and misses). The 14 free-energy barriers to a layer's decomposition on metals were 51% off, mostly too high, which misses, and is no better than guessing one value for all (rev-vdW-DF2 was 50% off, and misses). The worst was four times too high, in a perfect layer that left its fragments no free site, and 3 more layers gave no value. The 10 chances that a precursor reacts at a collision were 4.2 decades off, too high in 8, which misses, and is no better than guessing one value for all (rev-vdW-DF2 was 4.0 decades off, too high in 8, and misses). About half of those references are our estimates from the dose that saturates a face, whereas the calculation is for its best site. The 12 chances that H₂ or CH₄ reacts at a collision with a metal were 1.6 decades off, too high in 12, which passes (rev-vdW-DF2 was 1.0 decades off, too high in 10, and passes). The 43 full layers' densities were 27% off, which misses. On metals the outcome was right for 42 of 43 molecules that react on heating, and 18 of 27 that leave whole, which misses. Another 5 of its slowest cases hadn't ended. No rate was checked for a precursor of Mo, Ru or Hf, on a native oxide, or for any precursor on a layer.", "In r²SCAN+rVV10, 39 bound states moved by 0.02 eV on average (1% of the binding), and by 0.2 eV at most. The tops of 34 fastest reactions moved by 0.11 eV (11% of the barrier): four were lower by 0.1 to 0.5 eV, and three were higher, the worst by 0.8 and 1.2 eV. Once a slower reaction's top fell by 0.5 eV, which made it the fastest. Both searches share their potentials and their rules for sites, so they can miss the same path.", "Outside the rates, energies are electronic ones, extrapolated to no smearing, with no zero-point, thermal or entropy terms and no spin–orbit coupling. They hold for this slab and coverage, and the slab's size wasn't varied for this case.", "The face is one ideal slab, without steps, defects or impurities other than any that its description names, and it carries one such molecule in each cell.", "These are calculated steps on ideal slabs, and no forecast of whether or where a film grows, even where the methods agree. A rule that we built on such steps called 22 of 50 published cases of selective deposition rightly (44%), where always saying “no selectivity” gets 25."], "binding": {"value": {"quantity": "adsorption energy, which is negative where it binds. With its sign turned it's the barrier to desorption, if none lies in the way of adsorption", "eV": {"r²SCAN+rVV10": -2.74, "optB88-vdW": -2.19, "rev-vdW-DF2": -2.37, "RPBE": -1.01}, "agreement": "The slab's 3 methods with dispersion agree on the sign, and span 0.55 eV, or 20% of r²SCAN+rVV10's value. RPBE, without dispersion, has the same sign as r²SCAN+rVV10."}, "relaxed_poses_above_the_lowest_in_r²SCAN+rVV10_eV": "0.00, 0.03, 0.03, 0.14, 0.91, 0.91. These are the relaxations' own energies, before any search for a lower magnetic state.", "held_by": "6 bonds between its C and the face's W and 1 bond between its N and the face's W", "shortest_distances_Å": {"its C to the face's W": 2.19, "its N to the face's W": 2.21}, "its_most_stretched_bond": "C–C, by 9%", "states": {"the surface alone": {"bonded_neighbours_Å": {"W58": "10 W at 2.68 to 3.16", "W63": "10 W at 2.68 to 3.16"}, "bader_charges_e": {"W58": -0.06, "W63": -0.06}, "work_function_eV": 4.99, "d_band_centres_from_the_fermi_level_eV": {"W58": -0.2, "W63": -0.2}, "dipole_e_Å": 0.06}, "the free molecule": {"bonded_neighbours_Å": {"C67": "H72 1.08, N68 1.37, C66 1.37", "N68": "H73 1.00, C67 1.37, C69 1.37", "C69": "H74 1.08, N68 1.37, C65 1.37"}, "bader_charges_e": {"C67": 0.39, "N68": -1.3, "C69": 0.39}, "homo_lumo_gap_eV": {"r²SCAN+rVV10": 5.07}}, "the bound molecule": {"bonded_neighbours_Å": {"W58": "C69 2.19, C65 2.39, 10 W at 2.70 to 3.28", "W63": "C67 2.19, C66 2.38, 10 W at 2.70 to 3.28", "C67": "H72 1.08, N68 1.47, C66 1.49, W63 2.19", "N68": "H73 1.02, C67 1.47, C69 1.48, W59 2.21", "C69": "H74 1.08, N68 1.48, C65 1.49, W58 2.19"}, "bader_charges_e": {"W58": 0.29, "W63": 0.29, "C67": 0.03, "N68": -1.13, "C69": 0.03, "sum over the atoms from the gas": -1.1}, "work_function_eV": 3.92, "dipole_e_Å": 0.72}}, "vibrations": {"method": "r²SCAN+rVV10, harmonic, with imaginary wavenumbers written as negative", "moving_atoms": "C4H5N", "zero_point_energy_less_the_reactants_eV": -0.03, "wavenumbers_per_cm": [3462, 3145, 3136, 3129, 3125, 1355, 1317, 1261, 1230, 1203, 1058, 1035, 963, 960, 933, 902, 897, 862, 813, 790, 745, 716, 553, 502, 417, 394, 323, 176, 145, 142]}, "positions_Å": "W58 -2.77 7.70 12.65; W59 -3.68 10.34 12.77; W62 -0.07 7.79 12.78; W63 -0.88 10.37 12.65; C65 -1.58 7.95 14.70; C66 -0.73 9.16 14.70; C67 -1.64 10.34 14.71; N68 -3.03 9.87 14.83; C69 -3.00 8.40 14.71; H70 -1.30 7.10 15.32; H71 0.16 9.20 15.33; H72 -1.41 11.17 15.37; H73 -3.52 10.21 15.65; H74 -3.69 7.90 15.38"}, "reactions": [{"sort": "scission of one of its C–H bonds", "equation": "pyrrole → C₄H₄N* + H*, by C–H scission", "reacting_bonds": {"where_the_path's_search_began": "at a C bonded to one C, one H and one N, over one W atom", "bonds_to_break": ["C69–H74"], "pairs_that_the_search_drew_together": ["H74–W50", "C69–W50"]}, "outcome": "One saddle was found on the path.", "values": [{"quantity": "barrier, from the bound molecule to the highest saddle", "eV": {"r²SCAN+rVV10": 0.87, "optB88-vdW": 0.93, "rev-vdW-DF2": 0.87, "RPBE": 0.92}, "agreement": "The slab's 3 methods with dispersion span 0.06 eV, or 7% of r²SCAN+rVV10's value."}, {"quantity": "energy of the highest saddle, from the reactants apart", "eV": {"r²SCAN+rVV10": -1.87, "optB88-vdW": -1.26, "rev-vdW-DF2": -1.5, "RPBE": -0.09}, "agreement": "The slab's 3 methods with dispersion agree on the sign, and span 0.61 eV, or 33% of r²SCAN+rVV10's value. RPBE, without dispersion, has the same sign as r²SCAN+rVV10."}, {"quantity": "reaction energy with all the products on the surface, from the reactants apart", "eV": {"r²SCAN+rVV10": -3.11, "optB88-vdW": -2.41, "rev-vdW-DF2": -2.62, "RPBE": -1.22}, "agreement": "The slab's 3 methods with dispersion agree on the sign, and span 0.70 eV, or 23% of r²SCAN+rVV10's value. RPBE, without dispersion, has the same sign as r²SCAN+rVV10."}], "states": [{"state": "the path's start", "is": "a minimum", "energy_eV": -2.71, "lengths_Å": {"C69–H74": 1.1, "H74–W50": 2.34, "C69–W50": 2.36}, "bonded_neighbours_Å": {"W50": "C69 2.36, 10 W at 2.67 to 3.19", "C69": "H74 1.10, C65 1.47, N68 1.49, W50 2.36, W54 2.42", "H74": "C69 1.10"}, "bader_charges_e": {"W50": 0.14, "C69": -0.11, "H74": 0.06, "sum over the atoms from the gas": -0.99}, "work_function_eV": 3.89, "dipole_e_Å": 0.74, "other_bonds_since_the_reactants": "W49–N68, W53–C66, W53–C67, W54–C65, W54–C66 and W54–C69 formed"}, {"state": "the saddle", "is": "a saddle", "energy_eV": -1.87, "lengths_Å": {"C69–H74": 1.55, "H74–W50": 1.84, "C69–W50": 2.14}, "imaginary_wavenumber_per_cm": 1206, "bonded_neighbours_Å": {"W50": "H74 1.84, C69 2.14, 10 W at 2.66 to 3.19", "C69": "C65 1.46, N68 1.50, W50 2.14, W54 2.36, W49 2.67", "H74": "W50 1.84"}, "bader_charges_e": {"W50": 0.3, "C69": -0.22, "H74": -0.09, "sum over the atoms from the gas": -1.2}, "work_function_eV": 4.0, "dipole_e_Å": 0.67, "other_bonds_since_the_reactants": "W49–N68, W49–C69, W53–C66, W53–C67, W54–C65, W54–C66 and W54–C69 formed"}, {"state": "the path's end", "is": "a minimum", "energy_eV": -3.11, "lengths_Å": {"C69–H74": 2.61, "H74–W50": 2.03, "C69–W50": 2.12}, "bonded_neighbours_Å": {"W50": "H74 2.03, C69 2.12, 10 W at 2.69 to 3.23", "C69": "C65 1.46, N68 1.50, W50 2.12, W54 2.41, W49 2.55", "H74": "W51 1.90, W50 2.03, W55 2.04"}, "bader_charges_e": {"W50": 0.49, "C69": -0.29, "H74": -0.48, "sum over the atoms from the gas": -1.67}, "work_function_eV": 4.1, "dipole_e_Å": 0.61, "other_bonds_since_the_reactants": "W49–N68, W49–C69, W51–H74, W53–C66, W53–C67, W54–C65, W54–C66, W54–C69 and 1 more formed"}], "vibrations_at_its_top": {"method": "r²SCAN+rVV10, harmonic, with imaginary wavenumbers written as negative", "moving_atoms": "C4H5NW", "zero_point_energy_less_the_reactants_eV": -0.22, "wavenumbers_per_cm": [3459, 3193, 3180, 3132, 1634, 1327, 1296, 1261, 1207, 1096, 1038, 982, 957, 923, 878, 837, 818, 773, 741, 647, 611, 555, 531, 434, 392, 257, 187, 186, 134, 130, 120, 99, -1210]}, "positions_Å": {"the saddle": "W49 3.65 5.14 12.70; W50 2.69 7.79 12.69; W53 6.40 5.16 12.78; W54 5.50 7.77 12.69; C65 5.16 7.80 14.85; C66 6.11 6.71 14.91; C67 5.40 5.43 14.81; N68 3.96 5.76 14.72; C69 3.92 7.22 14.35; H70 5.26 8.75 15.37; H71 7.08 6.79 15.37; H72 5.63 4.62 15.50; H73 3.39 5.52 15.53; H74 2.87 8.37 14.43", "the path's end": "W49 3.64 5.14 12.69; W50 2.68 7.75 12.77; W51 1.82 10.33 12.65; W53 6.42 5.15 12.77; W54 5.52 7.73 12.70; W55 4.59 10.35 12.64; C65 5.12 7.69 14.85; C66 6.12 6.66 14.94; C67 5.48 5.36 14.83; N68 4.04 5.62 14.72; C69 3.90 7.06 14.35; H70 5.18 8.65 15.34; H71 7.09 6.79 15.40; H72 5.75 4.54 15.50; H73 3.46 5.34 15.50; H74 3.11 9.47 13.75"}}, {"sort": "scission of its N–H bond", "equation": "pyrrole → NC₄H₄* + H*, by N–H scission", "reacting_bonds": {"where_the_path's_search_began": "over one W atom", "bonds_to_break": ["N68–H73"], "pairs_that_the_search_drew_together": ["H73–W52", "N68–W52"]}, "outcome": "One saddle was found on the path.", "values": [{"quantity": "barrier, from the bound molecule to the highest saddle", "eV": {"r²SCAN+rVV10": 0.97, "optB88-vdW": 1.13, "rev-vdW-DF2": 1.03, "RPBE": 1.03}, "agreement": "The slab's 3 methods with dispersion span 0.16 eV, or 16% of r²SCAN+rVV10's value."}, {"quantity": "energy of the highest saddle, from the reactants apart", "eV": {"r²SCAN+rVV10": -1.78, "optB88-vdW": -1.06, "rev-vdW-DF2": -1.34, "RPBE": 0.02}, "agreement": "The slab's 3 methods with dispersion agree on the sign, and span 0.72 eV, or 40% of r²SCAN+rVV10's value."}, {"quantity": "reaction energy with all the products on the surface, from the reactants apart", "eV": {"r²SCAN+rVV10": -3.09, "optB88-vdW": -2.33, "rev-vdW-DF2": -2.56, "RPBE": -1.21}, "agreement": "The slab's 3 methods with dispersion agree on the sign, and span 0.76 eV, or 25% of r²SCAN+rVV10's value. RPBE, without dispersion, has the same sign as r²SCAN+rVV10."}], "states": [{"state": "the saddle", "is": "a saddle", "energy_eV": -1.78, "lengths_Å": {"N68–H73": 1.37, "H73–W52": 1.9, "N68–W52": 2.16}, "imaginary_wavenumber_per_cm": 1362, "bonded_neighbours_Å": {"W52": "H73 1.90, N68 2.16, C69 2.37, C67 2.39, 10 W at 2.70 to 3.26", "N68": "C69 1.42, C67 1.45, W52 2.16", "H73": "W52 1.90"}, "bader_charges_e": {"W52": 0.38, "N68": -1.03, "H73": 0.04, "sum over the atoms from the gas": -1.35}, "work_function_eV": 4.33, "dipole_e_Å": 0.47, "other_bonds_since_the_reactants": "W51–C65, W51–C66, W51–C69, W52–C67, W52–C69, W63–C66, W63–C67 and W64–C67 formed"}, {"state": "the path's end", "is": "a minimum", "energy_eV": -3.09, "lengths_Å": {"N68–H73": 3.74, "H73–W52": 3.6, "N68–W52": 2.03}, "bonded_neighbours_Å": {"W52": "N68 2.03, C69 2.41, C67 2.42, 10 W at 2.72 to 3.25", "N68": "C69 1.40, C67 1.44, W52 2.03", "H73": "W53 1.92, W54 2.02, W49 2.05"}, "bader_charges_e": {"W52": 0.46, "N68": -1.07, "H73": -0.5, "sum over the atoms from the gas": -1.82}, "work_function_eV": 4.35, "dipole_e_Å": 0.45, "other_bonds_since_the_reactants": "W49–H73, W51–C65, W51–C66, W51–C69, W52–C67, W52–C69, W53–H73, W54–H73 and 3 more formed"}]}], "rates": {"about": "Rates are by transition-state theory, from each named method's energies on r²SCAN+rVV10's structures, with a value for each temperature. The spread is the range of the methods' logarithms. rev-vdW-DF2 and optB88-vdW are close kin, so their agreement shows little. Gases are ideal, with their translation, rigid rotation, symmetry number and spin. Calculated vibrations are r²SCAN+rVV10's harmonic ones, of the whole molecule and of the surface's light atoms that it engages. A small imaginary one counts as real, and any under 50 cm⁻¹ is raised to that. Estimated vibrations come from a rule of ours, which turns a gas's rigid motions into soft vibrations and is fitted to calculated ones, so their prefactors are only typical ones. On 919 calculated states, most of them outside that fit, it misses the free energy's thermal part by 12% on average (about 13-fold in a rate at 280 °C), and by far more with bulky ligands, so it's shifted to match a like calculated state where there is one. Every site is taken to cover 0.2 nm², to match the calculated one, to ignore its neighbours and to trap each molecule that strikes it while it's empty. Desorption follows from that by detailed balance. “At once” marks a constant over kT/h, about 10¹³ s⁻¹, where this theory fails and no spread is given. A reaction's rate is how fast an unreacted site is converted for good, if that were its only reaction. A product can fall back until its by-product leaves, or until a further step uses it up, which is assumed to take a second. Only the time that a site spends unreacted is counted, so a rate can exceed that step's. An H atom that splits off an arriving molecule on a metal is assumed not to return. The rate includes the wait for a molecule, so it can't exceed the collisions, and methods that all reach that limit may still differ on the barrier. Tunnelling, other conformers and a weakly bound molecule's free gliding are left out, so the spread isn't the whole error. These are single steps on an ideal face, and not rates of growth.", "celsius": [150, 250, 350, 450], "gas_pressure_Pa": 10, "log10_collisions_with_a_site_per_second": [4.5, 4.4, 4.4, 4.4], "the_whole_molecule": {"vibrations": "calculated", "entropy_of_adsorption_J_per_mol_K_at_250_C_and_1_bar": -200, "desorption": {"log10_prefactor_per_second_at_250_C": 18.7, "arrhenius_activation_energy_eV_at_250_C": {"r²SCAN+rVV10": 2.72, "rev-vdW-DF2": 2.35, "optB88-vdW": 2.17}, "log10_rate_constant_per_second": {"r²SCAN+rVV10": [-13.8, -7.6, -3.4, -0.4], "rev-vdW-DF2": [-9.3, -4.0, -0.3, 2.2], "optB88-vdW": [-7.2, -2.2, 1.1, 3.5], "spread": [6.6, 5.4, 4.5, 3.9]}}, "log10_share_of_sites_taken_if_it_did_not_react": {"r²SCAN+rVV10": [0.0, 0.0, 0.0, 0.0], "rev-vdW-DF2": [0.0, 0.0, 0.0, 0.0], "optB88-vdW": [0.0, 0.0, 0.0, -0.1], "spread": [0.0, 0.0, 0.0, 0.1]}}, "reactions": [{"equation": "pyrrole → C₄H₄N* + H*, by C–H scission", "note": "By r²SCAN+rVV10 at 450 °C its H could return within a second, so its rate holds only if that H is carried off.", "vibrations": "calculated", "over_its_transition_state_from_the_bound_molecule": {"log10_prefactor_per_second_at_250_C": 13.7, "arrhenius_activation_energy_eV_at_250_C": {"r²SCAN+rVV10": 0.74, "rev-vdW-DF2": 0.73, "optB88-vdW": 0.8}, "log10_rate_constant_per_second": {"r²SCAN+rVV10": [5.0, 6.6, 7.8, 8.6], "rev-vdW-DF2": [5.0, 6.7, 7.8, 8.6], "optB88-vdW": [4.2, 6.0, 7.3, 8.2], "spread": [0.8, 0.7, 0.5, 0.4]}}, "log10_reverse_rate_constant_per_second": {"r²SCAN+rVV10": [-1.0, 1.8, 3.7, 5.0], "rev-vdW-DF2": [0.4, 2.9, 4.6, 5.8], "optB88-vdW": [0.1, 2.6, 4.4, 5.7], "spread": [1.4, 1.1, 0.9, 0.8]}, "log10_chance_that_a_colliding_molecule_reacts_before_it_leaves": {"r²SCAN+rVV10": [0.0, 0.0, 0.0, 0.0], "rev-vdW-DF2": [0.0, 0.0, 0.0, 0.0], "optB88-vdW": [0.0, 0.0, 0.0, 0.0], "spread": [0.0, 0.0, 0.0, 0.0]}, "log10_rate_per_site_per_second_if_it_were_the_only_reaction": {"r²SCAN+rVV10": [4.4, 4.4, 4.4, 4.4], "rev-vdW-DF2": [4.4, 4.4, 4.4, 4.4], "optB88-vdW": [4.0, 4.4, 4.4, 4.4], "spread": [0.4, 0.0, 0.0, 0.0]}}, {"equation": "pyrrole → NC₄H₄* + H*, by N–H scission", "note": "By r²SCAN+rVV10 at 350 °C its H could return within a second, so its rate holds only if that H is carried off.", "vibrations": "calculated and estimated", "over_its_transition_state_from_the_bound_molecule": {"log10_prefactor_per_second_at_250_C": 13.5, "log10_rate_constant_per_second": {"r²SCAN+rVV10": [4.2, 6.0, 7.2, 8.1], "rev-vdW-DF2": [3.5, 5.4, 6.7, 7.7], "optB88-vdW": [2.3, 4.4, 5.9, 6.9], "spread": [1.9, 1.6, 1.3, 1.2]}}, "log10_rate_per_site_per_second_if_it_were_the_only_reaction": {"r²SCAN+rVV10": [4.0, 4.4, 4.4, 4.4], "rev-vdW-DF2": [3.5, 4.4, 4.4, 4.4], "optB88-vdW": [2.3, 4.1, 4.4, 4.4], "spread": [1.7, 0.3, 0.0, 0.0]}}]}, "run_times": ["placing of the adsorbate's starts, by geometry alone: 3 s on 4 vCPUs (AMD EPYC).", "relaxations with a learned potential, and not DFT, 2 runs (74 atoms): 1 to 24 s each on one shared H100.", "anneals by molecular dynamics, and relaxations with a learned potential, and not DFT, 3 runs (74 atoms): 26 to 28 s each on one shared H100.", "search for poses with the learned potential PET-MAD-S 1.6.0 and D3 (74 atoms): 701 s on 16 vCPUs (AMD EPYC).", "r²SCAN+rVV10 relaxation, with the learned potential PET-MAD choosing the steps, 9 runs (64 to 74 atoms): 85 to 560 s each on 16 vCPUs (AMD EPYC, Intel Xeon).", "r²SCAN+rVV10 single point, with a search for lower electronic states, 10 runs (64 to 74 atoms): 524 to 790 s each on 16 vCPUs (AMD EPYC, Intel Xeon).", "r²SCAN+rVV10 relaxation of a molecule in the DFT code, with the learned potential PET-MAD choosing the steps (10 atoms): 22 s on 8 vCPUs (AMD EPYC).", "r²SCAN+rVV10 single point of a molecule in the DFT code, with a search for lower electronic states (10 atoms): 21 s on 8 vCPUs (AMD EPYC).", "search for the step's paths with the learned potential PET-MAD and D3(BJ), 2 runs (74 atoms): 819 to 1,160 s each on 16 vCPUs (AMD EPYC, Intel Xeon).", "r²SCAN+rVV10 search for saddles and their ends in the DFT code, with the learned potential PET-MAD choosing the steps, 2 runs (74 atoms): 3,497 to 3,691 s each on 16 vCPUs (AMD EPYC).", "rev-vdW-DF2 single point of a molecule in the DFT code, with a search for lower electronic states (10 atoms): 21 s on 8 vCPUs (AMD EPYC).", "optB88-vdW single point of a molecule in the DFT code, with a search for lower electronic states (10 atoms): 20 s on 8 vCPUs (AMD EPYC).", "RPBE single point of a molecule in the DFT code, with a search for lower electronic states (10 atoms): 12 s on 8 vCPUs (AMD EPYC).", "rev-vdW-DF2 single point, with a search for lower electronic states, 2 runs (64 to 74 atoms): 237 to 378 s each on 16 vCPUs (AMD EPYC).", "optB88-vdW single point, with a search for lower electronic states, 2 runs (64 to 74 atoms): 236 to 422 s each on 16 vCPUs (AMD EPYC).", "RPBE single point, with a search for lower electronic states, 2 runs (64 to 74 atoms): 229 to 368 s each on 16 vCPUs (AMD EPYC).", "rev-vdW-DF2 single points on 3 structures in the DFT code, with a search for lower electronic states, 2 runs (74 atoms): 1,085 to 1,167 s each on 16 vCPUs (AMD EPYC).", "optB88-vdW single points on 3 structures in the DFT code, with a search for lower electronic states, 2 runs (74 atoms): 1,190 to 1,223 s each on 16 vCPUs (AMD EPYC).", "RPBE single points on 3 structures in the DFT code, with a search for lower electronic states, 2 runs (74 atoms): 1,119 to 1,245 s each on 16 vCPUs (AMD EPYC).", "r²SCAN+rVV10 force constants by finite differences in the DFT code, 5 runs (64 to 74 atoms): 353 to 3,642 s each on 16 vCPUs (AMD EPYC).", "r²SCAN+rVV10 force constants by finite differences in the DFT code (10 atoms): 283 s on 8 vCPUs (AMD EPYC)."]}